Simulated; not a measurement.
{"formula": "BaAu2F8", "space_group": "I422", "property": "electric field gradients and quadrupole couplings", "method": {"name": "r²SCAN", "program": "dft", "known_error": "These runs use's own PAW data, which differ from the ground state's."}, "notes": ["The gradients are for atoms at rest. Vzz is the tensor's principal value of largest size. A coupling is the size of eQVzz/h, for the isotope's tabulated quadrupole moment Q (Stone, IAEA, INDC(NDS)-0833, 2021).", "Spin–orbit coupling is left out, which can move the gradients at and beside Au. In our tests it moved some heavy elements' by next to nothing, and Bi's in Bi₂Se₃ by over half.", "The remaining notes are on the crystal's structure and ground state.", "In our tests on compounds of Rh, Ir, Pd, Pt or Au with oxygen or a halogen, the gap in r²SCAN was typically 30 to 50% narrower than HSE06's, which may itself be too wide.", "With spin–orbit coupling a gap in r²SCAN is usually too narrow, so it needn't be nearer the real one than the gap without."], "caution": "The crystal's structure or ground state is in some doubt; see the notes after the results.", "structure": {"cell": {"a": 5.823, "c": 11.927}, "sites": [["Ba", "2a", 0, 0, 0], ["Au", "4d", 0, 0.5, 0.25], ["F", "16k", 0.163, 0.3303, 0.8643]], "relaxed_in": "r²SCAN", "starting_structure": "a calculated one from the Alexandria database"}, "values": {"sites": {"Ba": {"Vzz_1e21_V_per_m2": -3.03, "asymmetry": 0.0, "isotope": "137Ba", "quadrupole_coupling_size_MHz": 17.3, "highest_NQR_line_MHz": 8.65}, "Au": {"Vzz_1e21_V_per_m2": -20.9, "asymmetry": 0.0, "Vzz_axis": "at right angles to c", "isotope": "197Au", "quadrupole_coupling_size_MHz": 276, "highest_NQR_line_MHz": 138}, "F": {"Vzz_1e21_V_per_m2": 22.2, "asymmetry": 0.03}}}, "ground_state": {"method": "r²SCAN", "program": "dft", "energy_above_hull_meV_per_atom": 23, "magnetic_order": "none"}, "notes_on_the_results": {"notes": ["Among the atoms of Au, Vzz lies along 2 different directions.", "By Löwdin's projections in the DFT code, Au's d orbitals hold 8.82 electrons, and dxy + dx²−y² − (dxz + dyz)/2 − dz² is −0.91, with z along the axis of Vzz. These counts move charge from anions to cations, so they compare only between sites with like neighbours, and to about 0.03 electron. A positive imbalance makes Vzz more positive, but uneven p orbitals, which aren't counted, often outweigh it.", "The gradient at Au is less sure than the known error says. Those of linear gold(I) were 11 to 38% too small, and those of square-planar gold(III) up to 1.9 mm/s off, most of all where the measured one is near zero.", "The remaining notes are on the crystal's structure and ground state.", "The crystal lies 23 meV per atom above another structure of this formula, a measured one (COD 1510360) in space group I-4."]}, "run_times": {"this_property": ["r²SCAN single point with electric field gradients (11 atoms, 200 k-points): 22 s on 4 vCPUs (Intel Xeon).", "r²SCAN single point (11 atoms, 200 k-points): 15 s on 4 vCPUs (AMD EPYC).", "Together these used 2.5 vCPU-minutes."]}}